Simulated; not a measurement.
{"formula": "KIn2PuCl6", "space_group": "R3", "property": "effective masses", "method": {"name": "r²SCAN+rVV10 without spin–orbit coupling or phonons, as the bare bands' conductivity masses, averaged over each edge's carriers at 300 K", "program": "The DFT code and BoltzTraP2 26.3.1"}, "notes": ["A carrier's mass is the harmonic mean over directions.", "The distance to the next band is the least at one k-point, among the states within 0.1 eV of the edge.", "The masses are averaged over magnetic domains.", "The moments are held in their order, which a real crystal may have lost at 300 K. Another order, even of nearly the same energy, can halve or double a heavy mass.", "Values are capped at 50 mₑ. A heavier mass is only rough, and the interpolation's noise can make it far too light.", "In reality an actinide's 5f bands are much changed by spin–orbit coupling and by correlation, which are left out, so the figures for any edge that is made of them are only a rough guide.", "The remaining notes are on the crystal's structure and ground state.", "A partly filled 5f shell has several states in r²SCAN, and a calculation can end in one that is up to 0.1 eV per atom above the lowest, with another gap and another ranking of the magnetic orders.", "r²SCAN puts the filled 5f levels of plutonium too high and the empty ones too low, so the real gap may be much wider than r²SCAN's, as it was by 1.5 to 2 eV in our tests of three dioxides.", "With spin–orbit coupling a gap in r²SCAN+rVV10 is usually too narrow, so it needn't be nearer the real one than the gap without.", "r²SCAN+rVV10 can choose the wrong magnetic order, or give one to a crystal that really has none."], "caution": "Some of these results are doubtful; see the notes after them.", "values": {"electron_mass_mₑ": "over 50", "electron_masses_by_direction_mₑ": {"in the ab plane": "over 50", "along c": "over 50"}, "electron_density_of_states_mass_mₑ": 31, "effective_density_of_conduction_states_at_300_K_per_cm3": 4.3e+21, "distance_to_the_next_conduction_band_of_its_spin_eV": 0.01, "hole_mass_mₑ": "over 50", "hole_masses_by_direction_mₑ": {"in the ab plane": "over 50", "along c": "over 50"}, "hole_density_of_states_mass_mₑ": 23, "effective_density_of_valence_states_at_300_K_per_cm3": 2.8e+21, "distance_to_the_next_valence_band_of_its_spin_eV": 0.22}, "structure": {"cell": {"a": 7.919, "c": 17.37}, "sites": [["K", "3a", 0, 0, 0], ["In", "3a", 0, 0, 0.2373], ["In", "3a", 0, 0, 0.751], ["Pu", "3a", 0, 0, 0.519], ["Cl", "9b", 0.0115, 0.7459, 0.6226], ["Cl", "9b", 0.0736, 0.3347, 0.1128]], "relaxed_in": "r²SCAN+rVV10", "starting_structure": "a calculated one from the Alexandria database"}, "ground_state": {"method": "r²SCAN+rVV10", "program": "dft", "energy_above_hull_meV_per_atom": 71, "magnetic_order": "antiferromagnetic", "kind_of_order_is_decided_in_this_method": false}, "notes_on_the_results": {"notes": ["Electrons: 1600 mₑ in the ab plane and 770 along c, with a harmonic mean of 1200. Their density-of-states mass, with all bands and valleys, is 30.7 mₑ. At the edge's own wavevector, the next band of its spin lies 0.01 eV higher. Among the states within 0.1 eV of the edge, that vertical distance is no smaller.", "Holes: 1600 mₑ in the ab plane and 20000 along c, with a harmonic mean of 2400. Their density-of-states mass, with all bands and valleys, is 23.1 mₑ. At the edge's own wavevector, the next band of its spin lies 0.22 eV lower. Among the states within 0.1 eV of the edge, that vertical distance is no smaller.", "The gap of these bands, 1.14 eV, is well under HSE06's, 3.47, so their edges may be other states than the real ones, or have other shapes.", "The magnetic cell is twice as large as the crystal's primitive cell. That folds the bands, so the next band can be the same one, brought from another wavevector.", "The remaining notes are on the crystal's structure and ground state.", "The crystal's relaxation moved far from the starting structure.", "The ground state's moments on plutonium are the spins alone, without the orbital moments that spin–orbit coupling brings. The real moments on plutonium, and their order, may be quite different, or they may vanish.", "The magnetic order is undecided, since the lowest states are too close to rank with confidence. The spins lie 7.5 Å or more apart and hardly couple, so they would be paramagnetic at all but the lowest temperatures.", "In its magnetic order, a distortion strains the crystal by up to 0.6% and shifts atoms by up to 0.07 Å, which is averaged out in the structure that is given."], "on_the_method": {"known_error": "We have no test on magnets or on bands as narrow as its electrons' and holes', whose masses depend strongly on the functional, and whose real carriers often hop as small polarons."}}, "run_times": {"this_property": ["r²SCAN+rVV10 single point with band energies, 5 runs (20 atoms, 108 k-points, spin-polarised): from 12 min (bands at 32 k-points) to 32 min (bands at 320 k-points) on 16 vCPUs (Intel Xeon), summing to 1.7 h.", "BoltzTraP2, band interpolation and Boltzmann transport (20 atoms, 10 bands, 46 irreducible k-points): 3 s on 4 vCPUs (AMD EPYC).", "Together these used 28 vCPU-hours."]}}